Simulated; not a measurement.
{"formula": "TlCuMnCl5", "space_group": "C2/c", "property": "electric field gradients and quadrupole couplings", "method": {"name": "r²SCAN+U+rVV10 (U = 1.7 eV on Mn)", "program": "dft", "known_error": "In our tests on 74 crystals, none a known magnet or with a U, 83 quadrupole couplings lay typically 10% from the measured ones, but small ones can be far off, and in four salts with nearly degenerate d orbitals Fe's Mössbauer splittings were mostly 1.6 to 3 times too large."}, "notes": ["The gradients are for atoms at rest. Vzz is the tensor's principal value of largest size. A coupling is the size of eQVzz/h, for the isotope's tabulated quadrupole moment Q (Stone, IAEA, INDC(NDS)-0833, 2021). A site's number counts its element's sites in the structure's order.", "Spin–orbit coupling is left out, which can move the gradients at and beside Tl. In our tests it moved some heavy elements' by next to nothing, and Bi's in Bi₂Se₃ by over half.", "We haven't compared a gradient at Tl with measurement, so the known error doesn't cover it.", "The gradients are those of the magnetic state, whose order, uneven filling of the orbitals or slight distortion can give a site a gradient or an asymmetry that the structure's symmetry forbids. Where it makes a site's atoms differ, the largest is given. An NQR line leaves out the hyperfine field of that order, which would split it.", "The remaining notes are on the crystal's structure and ground state.", "r²SCAN binds monovalent Cu in halides too weakly against divalent Cu and the metal, by 0.3 to 0.5 eV for each Cu atom in our tests against measurement. So it makes the real CuCl, CuBr and CuI unstable, and halides with less Cu too stable.", "r²SCAN+U+rVV10 can choose the wrong magnetic order, or give one to a crystal that really has none."], "caution": "The crystal's structure or ground state is in some doubt; see the notes after the results.", "values": {"sites": {"Tl": {"Vzz_1e21_V_per_m2": 9.47, "asymmetry": 0.03}, "Cu": {"Vzz_1e21_V_per_m2": -14.3, "asymmetry": 0.0, "Vzz_axis": "at 65° to its shortest bond (to Cl)", "isotope": "63Cu", "quadrupole_coupling_size_MHz": 76.1, "highest_NQR_line_MHz": 38.1}, "Mn": {"Vzz_1e21_V_per_m2": -2.9, "asymmetry": 0.64, "isotope": "55Mn", "quadrupole_coupling_size_MHz": 23.1, "highest_NQR_line_MHz": 6.5}, "Cl1": {"Vzz_1e21_V_per_m2": 10.4, "asymmetry": 0.51, "isotope": "35Cl", "quadrupole_coupling_size_MHz": 20.5, "highest_NQR_line_MHz": 10.7}, "Cl2": {"Vzz_1e21_V_per_m2": 11.7, "asymmetry": 0.27, "isotope": "35Cl", "quadrupole_coupling_size_MHz": 23.1, "highest_NQR_line_MHz": 11.7}, "Cl3": {"Vzz_1e21_V_per_m2": 14.0, "asymmetry": 0.21, "isotope": "35Cl", "quadrupole_coupling_size_MHz": 27.6, "highest_NQR_line_MHz": 13.9}}}, "structure": {"cell": {"a": 7.861, "b": 11.847, "c": 9.138, "beta": 110.49}, "sites": [["Tl", "4e", 0, 0.3344, 0.25], ["Cu", "4e", 0, 0.6758, 0.25], ["Mn", "4a", 0, 0, 0], ["Cl", "4e", 0, 0.0696, 0.25], ["Cl", "8f", 0.0793, 0.2042, 0.5932], ["Cl", "8f", 0.1697, 0.4425, 0.9383]], "relaxed_in": "r²SCAN+U+rVV10 (U = 1.7 eV on Mn)", "starting_structure": "a calculated one from the Alexandria database"}, "ground_state": {"method": "r²SCAN+U+rVV10", "program": "dft", "energy_above_hull_meV_per_atom": 63, "magnetic_order": "ferrimagnetic"}, "notes_on_the_results": {"notes": ["By Löwdin's projections, Cu's d orbitals hold 9.46 electrons, and dxy + dx²−y² − (dxz + dyz)/2 − dz² is −0.48, with z along the axis of Vzz. These counts move charge from anions to cations, so they compare only between sites with like neighbours, and to about 0.03 electron. A positive imbalance makes Vzz more positive, but uneven p orbitals, which aren't counted, often outweigh it.", "The remaining notes are on the crystal's structure and ground state.", "The electrons with a U may settle in several states, and this is the lowest that a search found in this cell.", "The crystal has moments on Cu, which has no U, and in our tests on such compounds so narrow a gap in r²SCAN+U+rVV10 was typically a seventh of HSE06's."]}, "run_times": {"this_property": ["r²SCAN+U+rVV10 single point with electric field gradients (16 atoms, 96 k-points, spin-polarised): 65 s on 16 vCPUs (Intel Xeon).", "r²SCAN+U+rVV10 single point (16 atoms, 96 k-points, spin-polarised): 61 s on 16 vCPUs (Intel Xeon).", "Together these used 34 vCPU-minutes."]}}